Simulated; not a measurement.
{"formula": "Y2RhSn", "space_group": "P4/mmm", "property": "Mössbauer parameters", "of": {"nucleus": "119Sn"}, "method": {"name": "r²SCAN", "program": "dft", "known_error": "In our tests its isomer shifts missed 27 measured ones by 0.12 mm/s on average, and its splittings were typically a quarter off, and too large for tin(II)."}, "notes": ["The parameters are for atoms at rest. Velocities are for the γ ray of 23.87 keV. The splitting has the sign of eQVzz, for the excited level's tabulated quadrupole moment Q of −132 mb (Stone, IAEA, INDC(NDS)-0833, 2021).", "The isomer shift is against CaSnO₃ or SnO₂, from the density at the nucleus by a straight line that is fitted to the measured shifts of 27 sites. How well it ranks similar crystals hasn't been tested.", "Spin–orbit coupling is left out, which can move the gradients at and beside Sn. In our tests it moved some heavy elements' by next to nothing, and Bi's in Bi₂Se₃ by over half."], "values": {"sites": {"Sn": {"isomer_shift_mm_per_s": 2.06, "quadrupole_splitting_mm_per_s": 1.4, "Vzz_1e21_V_per_m2": -16.9, "asymmetry": 0, "Vzz_axis": "along c"}}}, "structure": {"cell": {"a": 3.441, "c": 7.878}, "sites": [["Y", "2g", 0, 0, 0.2153], ["Rh", "1c", 0.5, 0.5, 0], ["Sn", "1d", 0.5, 0.5, 0.5]], "relaxed_in": "r²SCAN", "starting_structure": "a calculated one from the Alexandria database"}, "ground_state": {"method": "r²SCAN", "program": "dft", "energy_above_hull_meV_per_atom": 107, "magnetic_order": "none"}, "notes_on_the_results": {"notes": ["By Löwdin's projections, Sn's valence shell holds 1.43 s and 2.98 p electrons, of which the p orbital along the axis of Vzz holds 1.14 electrons, and the two across it 0.92 each on average. These counts move charge from anions to cations, so they compare only between sites with like neighbours, and to about 0.03 electron. In our tests such counts followed large changes of a gradient, but not always those of about 10%. In a few test crystals an s electron was worth about +3.6 mm/s of shift, and a p electron −0.4."]}, "run_times": {"this_property": ["r²SCAN single point with electric field gradients (4 atoms, 10,240 k-points): 16 s on 16 vCPUs (Intel Xeon).", "r²SCAN single point with electric field gradients (4 atoms, 4,046 k-points): 32 s on 4 vCPUs (Intel Xeon).", "r²SCAN single point (4 atoms, 2,250 k-points): 17 s on 4 vCPUs (AMD EPYC).", "Together these used 7.5 vCPU-minutes."]}}